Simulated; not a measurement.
{"formula": "Tl2Zn3TcF12", "space_group": "R-3m", "property": "refractive index and optical absorption", "method": {"name": "r²SCAN by independent particles, moved to HSE06's gap, without excitons, local fields, phonons or spin–orbit coupling", "program": "dft", "known_error": "We have no test on magnets, and in our tests on 54 other crystals with direct gaps over 1.2 eV, it missed the refractive index measured below the gap by 3% on average."}, "notes": ["In a magnet one shift for all transitions is crude, and those within an ion's own shell, which colour many such crystals, are missing. With Tl, spin–orbit coupling could lower the edge by anything from almost nothing to about 1.2 eV, and no value from this spectrum is corrected for that. If p, d or f levels of Tl form a band edge, spin–orbit coupling mixes them, which can brighten a weak or forbidden transition, though not one that parity forbids, and can shrink the spread between polarisations.", "Spin–orbit coupling, which is left out, may change the gap and this spectrum.", "The onsets share the error of HSE06's gap. In our one test on a magnet of a 4d or 5d metal HSE06's gap was about 2 eV wider than the measured one, and in 44 magnetic insulators of 3d metals it missed by 0.7 eV on average.", "The remaining notes are on the crystal's structure and ground state.", "r²SCAN can choose the wrong magnetic order, or give one to a crystal that really has none."], "caution": "The crystal's structure or ground state is in some doubt; see the notes after the results.", "structure": {"cell": {"a": 7.241, "c": 19.036}, "sites": [["Tl", "6c", 0, 0, 0.4082], ["Zn", "9d", 0.5, 0, 0.5], ["Tc", "3a", 0, 0, 0], ["F", "18h", 0.1274, 0.8726, 0.9423], ["F", "18h", 0.1353, 0.8647, 0.1891]], "relaxed_in": "r²SCAN", "starting_structure": "a calculated one from the Alexandria database"}, "values": {"refractive_index_at_long_wavelengths": 1.6, "electronic_permittivity": 2.57, "refractive_index_at_589_nm": 1.62, "refractive_index_at_589_nm_by_polarisation": {"across c": 1.62, "along c": 1.63}, "birefringence_at_long_wavelengths": 0.011, "birefringence_at_589_nm": 0.013, "abbe_number": 47, "onset_of_direct_absorption_at_1_per_μm_eV": 5.43, "onset_above_band_gap_eV": 1.04, "onset_of_direct_absorption_at_10_per_μm_eV": 6.3, "direct_absorption_at_589_nm_per_μm": 0, "efficiency_of_an_ideal_solar_cell_0.5_μm_thick_by_direct_absorption_percent": 0.0}, "ground_state": {"method": "r²SCAN", "program": "dft", "energy_above_hull_meV_per_atom": 46, "magnetic_order": "ferromagnetic", "kind_of_order_is_decided_in_this_method": false}, "notes_on_the_results": {"notes": ["Every transition is moved up by 1.67 eV, which makes the least direct gap 4.49 eV, as in HSE06. The band gap in HSE06 is 4.39 eV, and without a phonon or the flip of a spin nothing is absorbed between the two.", "The transition across r²SCAN's least direct gap, at Γ, is forbidden or nearly so: its Kane energy 2|p|²/m is under 0.01 eV. No transition at that point up to 3.0 eV higher has a mean Kane energy of 1 eV.", "Direct absorption that is under 1 per μm, but can still matter in a thick piece, begins at the least direct gap of 4.49 eV.", "Some polarisation reaches 1 per μm at 5.42 eV, and at 5.51 eV all of them do, a spread of 0.09 eV. By axis, it is first reached at 5.51 eV across c and 5.42 eV along c. In between, the strongest absorption falls back to 1.8 per μm, at 5.50 eV.", "Up to 11 eV, the mean ε₂, smoothed by 0.1 eV, has peaks of 0.52 at 6.4 eV, 3.4 at 8.0 eV, 2.9 at 9.2 eV and 2.7 at 10.3 eV.", "The remaining notes are on the crystal's structure and ground state.", "The magnetic order is undecided, since the lowest states are too close to rank with confidence. The spins lie 7.2 Å or more apart and hardly couple, so they would be paramagnetic at all but the lowest temperatures.", "Without a U, the gap in r²SCAN of a compound with moments on an open d shell can be several times too narrow."]}, "run_times": {"this_property": ["HSE06 single point with band energies (18 atoms, 3×3×3 k-mesh, bands at 3 k-points, spin-polarised): 85 s on 16 vCPUs (Intel Xeon).", "r²SCAN single point with independent-particle optics (18 atoms, 150 k-points, 147 bands, k·p interpolation between the k-points, spin-polarised): 80 s on 16 vCPUs (Intel Xeon).", "r²SCAN single point with independent-particle optics (18 atoms, 150 k-points, 1 k-point for the optics, 35 empty bands, spin-polarised): 46 s on 16 vCPUs (Intel Xeon).", "Together these used 56 vCPU-minutes."]}}